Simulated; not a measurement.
{"property": "capture of carriers at a defect's level", "host": "bixbyite In₂O₃", "formula": "In2O3", "space_group": "Ia-3", "defect": "Mg on a site of In next to Si on a site of In", "symbol": "Mg_In–Si_In", "level": "(+1/0)", "lies_on": "site 2 of In's 2 kinds (6 O at a mean 2.19 Å in the crystal) and site 2 of In's 2 kinds (6 O at a mean 2.19 Å in the crystal)", "method": "Every value is calculated by DFT, and not measured, in our plane-wave PAW DFT code. Each is under its method's name: the screened hybrid HSE06; DD-r²SCAN, which is r²SCAN with a share of 1/ε∞ = 0.232 of unscreened exact exchange; the middle-range hybrid HISS; or plain r²SCAN, whose gap is too narrow. The cell has 160 sites, on r²SCAN's lattice, with one mean-value k-point and smooth cutoffs centred on 510 eV (HSE06 and HISS) and 540 eV (DD-r²SCAN and r²SCAN). Each charge's start came from a search of many sites, shapes and spins in r²SCAN and HSE06, on an earlier build. HSE06 relaxed those starts. To find two states that a downhill path joins, one charge's structure is then given the other charge and relaxed. Each method relaxed both states at those spins, and followed each along the line through the minima, with closed shells kept unpolarised. Lower electronic states were searched for at both minima's structures, and not at the other points. The points take a looser SCF tolerance than the default, which moved a test's energy by under 0.2 meV. Where the carrier leaves its orbital on the defect, the difference of the two curves is extended as a straight line. Levels have Kumagai and Oba's correction (Phys. Rev. B 89, 195205), and count from that method's own band edges. The ions beyond the cell are added, as a second vibration that a point charge displaces, to the relaxation energies, Huang–Rhys factors, light, barriers and cross-sections. Cross-sections follow Alkauskas, Yan and Van de Walle (Phys. Rev. B 90, 075202), on each method's anharmonic curves. All take HSE06's electron–phonon coupling with the bands within 26 meV of the edge, uncorrected for the cell's charge, and a point charge's Sommerfeld factor at HSE06's harmonic mean mass. That analysis is by our own code. There is no spin–orbit coupling, dispersion term, vibrational entropy or narrowing of the gap by vibrations.", "lab_check": {"result": "This kind missed most of the marks that were set before it was compared with measurements. Only its levels passed. The figures are HSE06's, mostly for Si, Ge and GaN, and no gate oxide or silicon nitride was checked.", "levels": "Passed in HSE06 and DD-r²SCAN, and missed in the other two. 55 of 57 were found, and missed by 0.13 eV on average (10% of the gap), and by up to 0.67. DD-r²SCAN's missed by 0.13, HISS's by 0.18 and r²SCAN's by 0.28. Differences within a host missed by 0.14 eV, which is 90% of their mean size, though those over 0.2 eV had the right sign in 93% of pairs. The only three in oxides (Ga₂O₃ and ZnO) were all about 0.4 eV too shallow (34 to 71% of their depth). HSE06's gaps of GaN and AlN are 8% too narrow, and the other hybrids' 5 to 16% too wide. Oxides' gaps may be further off.", "relaxation_energies": "Missed. 20 were too large by 0.17 eV on average (53% of the measured mean), as an offset and not a factor, and the other hybrids' were larger still. In GaN about 0.07 eV of that comes from how the measured ones are defined. Changes within a host were good to 28%, and those over 0.1 eV had the right sign in 96% of pairs. Ten phonon energies were 37% too low, largely as they leave out the ions beyond the cell.", "light": "Missed. All 16 energies were too low, by 0.45 eV on average (17%; DD-r²SCAN's missed by 12% and HISS's by 11%) and by up to 1.3 in ZnO, though changes over 0.2 eV within a host all had the right sign. Ten widths in GaN were within 11% on average, but their order was unreliable.", "cross_sections": "Missed badly. 30 of 44 got a value. The 16 that release under three times their relaxation energy were off by a median factor of 10, and by up to 10⁵. The other 14 were off by a median factor of about 6,000, and by up to 10¹⁰ or more, nearly all too low, as were all 7 at attractive centres.", "barriers": "Missed. The cross-sections' own had a value for only 11, which missed by 0.02 eV on average, or as much as their size. Of the 16 classical barriers on the curves, 8 were under 0.1 eV, and the rest were 0.12 to 2.3 eV. So a high barrier or a small cross-section here doesn't show that the real capture is slow."}, "known_error": "A random sample, of 69 levels of 25 defects, was repeated in HSE06 in a cell about twice as large, at one k-point. In gaps over 2 eV the levels moved by 0.3% of the gap on average, the relaxation energies by 1.5% of their mean and the barriers by 5% of theirs. In narrower gaps those were 1.3%, 7% and 27%, the last mostly in a few cases. Cross-sections typically moved under twofold, but at worst by over 10⁵ (in Ge). By the later, fuller set of those repeats, about one in nine distances between the minima, and one in seven Huang–Rhys factors, moved by 10% or more. Searching 26 crossings in all coordinates changed their barriers by about 20% of their mean, and lowered 5 by over 0.1 eV. In a small cell, VASP's HSE06 repeated 172 sums of the two relaxation energies to 0.3% of their mean in the wider gaps, and to 0.5% in the narrower. In one more it ended in another electronic state, and was 55% higher. A barrier that rests on an extended curve is rough. Searching 61 defects again, with three times the random moves, found a lower state at 7 of their 183 stable charges (4%).", "definitions": "Q is the mass-weighted distance along the straight line from the higher charge's minimum (x = 0) to the lower's (x = 1). A charge's relaxation energy is its energy at the other's structure above its own minimum. Its phonon energy is from the cell's curvature along Q about that minimum, and its Huang–Rhys factor counts the phonons in its relaxation. A barrier on the curves is the least classical energy at which the two states meet, with the carrier at its band's edge. Tunnelling or a crossing off the line can make a real activation energy far lower, and a repulsive centre's field adds to it. Marcus's is (released − λ)²/4λ, for the mean relaxation energy λ, where the two are within twofold. A capture is inverted if it releases more than the final charge's relaxation energy. Light's energies are vertical ones, between the level and that band's edge. They're given where they lie in the gap and both charges keep the carrier on the defect, and don't show that it glows. A width is at half height, for a Gaussian. It takes one vibration along the line for all those in the cell, and so is narrower than they would give wherever soft and stiff ones both take part. A cross-section is for direct capture by many phonons alone, into one final structure, and is the coefficient over √(3kT/m), with the density-of-states mass. It leaves out capture through excited or hydrogen-like states, other vibrations, Auger capture and light, so a real one can be far larger. The carrier is taken to be in its band, though many oxides trap holes by themselves. A host's atom between the sites, with an empty site beside it, has sometimes just swung aside by about 1 Å, with its bonds whole. A small v is a vacancy.", "notes_with_values_in_HSE06_unless_they_name_another_method": ["In this host HSE06 traps a hole with no defect, about 0.12 eV from its band's edge. So a defect binds one only by as much as its level is deeper than that.", "Some of these results are doubtful; see the notes after them."], "band_gap_eV": {"HSE06": 2.6, "DD-r²SCAN": 3.52, "HISS": 3.55, "r²SCAN": 1.67}, "level_above_valence_band_eV": {"HSE06": 0.84, "DD-r²SCAN": 1.4, "HISS": 1.34, "r²SCAN": 0.23}, "distance_between_the_minima_u½Å": {"HSE06": 3.09, "DD-r²SCAN": 3.17, "HISS": 3.29, "r²SCAN": 2.72}, "longest_move_of_an_atom_Å": {"HSE06": 0.24, "DD-r²SCAN": 0.23, "HISS": 0.22, "r²SCAN": 0.22}, "part_of_each_relaxation_energy_from_ions_beyond_the_cell_eV": 0.22, "states": [{"charge": 1, "net_spin_μB": 1, "structure_in_HSE06": "One Si lies 0.31 Å from a 6-fold site of In, with 4 O at 1.65 to 1.69 Å. One Mg lies on a 6-fold site of In, with 5 O at 2.06 to 2.16 Å. Those two atoms are 4.11 Å apart.", "relaxation_is_a_rough_one_from_an_extended_curve_in": "r²SCAN", "relaxation_energy_eV": {"HSE06": 0.9, "DD-r²SCAN": 1.11, "HISS": 1.23, "r²SCAN": 0.6}, "phonon_energy_meV": {"HSE06": 27, "DD-r²SCAN": 27, "HISS": 28, "r²SCAN": 23}, "Huang_Rhys_factor": {"HSE06": 29.0, "DD-r²SCAN": 35.0, "HISS": 39.0, "r²SCAN": 20.0}}, {"charge": 0, "net_spin_μB": 0, "structure_in_HSE06": "One Si lies on a 6-fold site of In, with 4 O at 1.66 to 1.69 Å. One Mg lies on a 6-fold site of In, with 5 O at 2.06 to 2.19 Å. Those two atoms are 3.99 Å apart.", "relaxation_energy_eV": {"HSE06": 1.19, "DD-r²SCAN": 1.26, "HISS": 1.34, "r²SCAN": 0.96}, "phonon_energy_meV": {"HSE06": 30, "DD-r²SCAN": 30, "HISS": 30, "r²SCAN": 29}, "Huang_Rhys_factor": {"HSE06": 36.0, "DD-r²SCAN": 37.0, "HISS": 40.0, "r²SCAN": 28.0}}], "electron_capture": {"reaction": "Mg_In–Si_In(+1) + e⁻ → Mg_In–Si_In(0)", "centre": "attractive", "energy_released_eV": {"HSE06": 1.77, "DD-r²SCAN": 2.12, "HISS": 2.21, "r²SCAN": 1.44}, "barrier_on_the_curves_eV": {"HSE06": 0.06, "r²SCAN": 0.04}, "Marcus's_barrier_eV": {"HSE06": 0.12, "DD-r²SCAN": 0.18, "HISS": 0.17, "r²SCAN": 0.14}, "emitted_light_eV": {"HSE06": 0.57, "DD-r²SCAN": 0.85, "HISS": 0.87, "r²SCAN": 0.48}, "its_width_at_0_K_eV": {"DD-r²SCAN": 0.51, "HISS": 0.52}, "absorbed_light_that_frees_the_carrier_eV": {"DD-r²SCAN": 3.23, "HISS": 3.44}, "doubts_on_the_cross_section": "With the coupling at Mg_In–Si_In(0) instead, HSE06 gives 1.4e-16 cm², though that coupling may be another orbital's. An attractive centre often captures much faster through its hydrogen-like states.", "direct_multiphonon_cross_section_at_300_K_cm²": {"HSE06": 1.2e-17, "DD-r²SCAN": 2.4e-18, "HISS": 2.3e-18, "r²SCAN": 1.6e-17}, "its_range_among_the_hybrids_in_decades": 0.7, "in_HSE06": {"coupling_eV_per_u½Å": 0.0045, "coupling_taken_at": "Mg_In–Si_In(+1)", "Sommerfeld_factor_at_300_K": 7.3, "coefficient_at_300_K_cm³_per_s": 2.9e-10, "cross_section_cm²": {"150 K": 9.5e-18, "450 K": 1.3e-17}, "its_activation_energy_near_300_K_eV": 0.01}}, "hole_capture": {"reaction": "Mg_In–Si_In(0) + h⁺ → Mg_In–Si_In(+1)", "centre": "neutral", "energy_released_eV": {"HSE06": 0.84, "DD-r²SCAN": 1.4, "HISS": 1.34, "r²SCAN": 0.23}, "barrier_rests_on_an_extended_curve_in": "HSE06, DD-r²SCAN, HISS and r²SCAN", "barrier_on_the_curves_eV": {"HSE06": 0.01, "DD-r²SCAN": 0.03, "HISS": 0.0, "r²SCAN": 0.06}, "Marcus's_barrier_eV": {"HSE06": 0.01, "DD-r²SCAN": 0.01, "HISS": 0.0, "r²SCAN": 0.1}, "emitted_light_eV": {"DD-r²SCAN": 0.29, "HISS": 0.11}, "absorbed_light_that_frees_the_carrier_eV": {"HSE06": 2.03, "DD-r²SCAN": 2.67, "HISS": 2.68, "r²SCAN": 1.19}, "direct_multiphonon_cross_section_at_300_K_cm²": {"HSE06": 5.8e-15, "DD-r²SCAN": 4.2e-15, "HISS": 7.6e-15, "r²SCAN": 5.7e-16}, "its_range_among_the_hybrids_in_decades": 0.3, "in_HSE06": {"coupling_eV_per_u½Å": 0.011, "coupling_taken_at": "Mg_In–Si_In(+1)", "Sommerfeld_factor_at_300_K": 1.0, "coefficient_at_300_K_cm³_per_s": 3e-08, "cross_section_cm²": {"150 K": 9.3e-15, "450 K": 4.2e-15}, "its_activation_energy_near_300_K_eV": -0.02}}, "agreement_between_methods": {"the_level_lies": {"in the gap's lower half": "HSE06, DD-r²SCAN, HISS and r²SCAN"}, "the_lower_barrier_on_the_curves_is": {"the hole's": "HSE06, DD-r²SCAN and HISS", "neither, within 0.05 eV or both too high": "r²SCAN"}, "the_electron's_capture_is": {"inverted": "HSE06, DD-r²SCAN, HISS and r²SCAN"}, "the_hole's_capture_is": {"not inverted": "HSE06 and r²SCAN", "inverted": "DD-r²SCAN and HISS"}, "range_of_λ_among_the_hybrids_as_percent_of_its_mean": 20}, "atoms_in_HSE06": {"orbital_that_takes_the_carrier": "By Löwdin's projections at x = 0.5 and one k-point, which can make like atoms differ, it has 67% on O11 (mostly p), 10% on O12 (mostly p) and 10% on O1 (mostly p), and 3% on the half of the atoms that is furthest from the defect.", "columns": "atom | place at x = 0, in Å from the defect's middle | move to x = 1, in Å | moments at x = 0 and 1, in μB | Bader charges likewise", "nearest_atoms": ["Si1 | 0.09 -1.57 1.33 | 0.00 0.07 -0.02 | 0.00 0.00 | 3.27 3.27", "Mg1 | -0.09 1.57 -1.33 | 0.02 -0.04 0.04 | 0.00 0.00 | 1.76 1.76", "O1 | 1.03 -0.77 0.23 | -0.09 0.22 0.02 | 0.09 0.00 | -1.51 -1.56", "O2 | -0.96 -0.64 2.23 | -0.02 0.04 0.03 | 0.00 0.00 | -1.54 -1.52", "O3 | 0.88 -2.61 2.39 | -0.01 0.09 0.03 | 0.01 0.00 | -1.53 -1.54", "O4 | -0.95 -2.46 0.34 | -0.04 0.08 0.01 | 0.01 0.00 | -1.51 -1.52", "O5 | -1.01 -0.08 -2.16 | 0.00 -0.01 -0.01 | 0.00 0.00 | -1.38 -1.38", "O6 | -1.19 2.69 -2.68 | 0.02 -0.01 0.01 | 0.00 0.00 | -1.38 -1.38", "O7 | 1.19 2.42 0.13 | 0.01 0.06 0.00 | 0.00 0.00 | -1.37 -1.37", "O8 | -1.55 2.22 0.07 | 0.01 -0.01 0.01 | 0.00 0.00 | -1.37 -1.37", "O9 | 1.55 2.17 -2.60 | 0.01 0.00 0.00 | 0.00 0.00 | -1.37 -1.37", "O10 | 1.71 0.12 2.68 | 0.03 0.06 0.04 | 0.00 0.00 | -1.29 -1.30", "O11 | 1.83 -3.24 -0.13 | -0.09 0.07 0.00 | 0.75 0.00 | -0.83 -1.31", "In1 | 0.00 -3.71 -1.32 | 0.08 0.01 0.05 | 0.01 0.00 | 1.98 1.98", "In2 | 2.60 -4.01 1.70 | -0.02 0.02 -0.15 | 0.00 0.00 | 1.99 1.97", "In3 | 2.62 -1.36 3.83 | -0.03 -0.02 -0.03 | 0.00 0.00 | 1.96 1.97", "In4 | 2.54 1.04 1.02 | -0.04 0.00 -0.01 | 0.00 0.00 | 1.97 1.98", "In5 | 2.58 -1.48 -1.25 | -0.04 -0.06 0.07 | 0.00 0.00 | 1.99 1.98", "O12 | 3.52 -5.09 0.09 | 0.09 -0.10 0.00 | 0.11 0.00 | -1.27 -1.31", "In6 | 4.77 -6.54 1.29 | 0.01 -0.01 -0.01 | 0.00 0.00 | 1.97 1.97"]}, "curves_in_HSE06": {"columns": "x | Q in u½Å | the cell's energy in eV above its own minimum, of Mg_In–Si_In(+1) | of Mg_In–Si_In(0). Brackets mark a point that the curve leaves out, as one charge's electrons are changing their state there or before it, and a dash one that wasn't obtained.", "points": ["-1.78 | -5.50 | 2.600 | –", "-1.30 | -4.04 | 1.400 | (4.443)", "-0.86 | -2.65 | 0.601 | 3.139", "-0.42 | -1.29 | 0.143 | 1.907", "0.00 | 0.00 | 0.000 | 0.969", "0.25 | 0.77 | 0.051 | 0.552", "0.50 | 1.55 | 0.199 | 0.248", "0.75 | 2.32 | 0.432 | 0.063", "1.00 | 3.09 | (0.683) | 0.000", "1.37 | 4.25 | (0.904) | 0.145", "1.76 | 5.44 | – | 0.607", "2.14 | 6.64 | – | 1.409", "2.54 | 7.86 | – | 2.611"]}, "host_crystal": {"primitive_cell_Å": ["5.0785 5.0785 5.0785", "5.0785 -5.0785 -5.0785", "-5.0785 5.0785 -5.0785"], "supercell_matrix": [[-1, 1, 0], [-1, -1, -2], [-1, -2, -1]], "nearest_image_Å": 14.4, "means_over_directions_in_r²SCAN": {"optical_permittivity": 4.31, "static_permittivity": 10.5, "mean_longitudinal_optical_phonon_meV": 70}, "masses_of_one_band_and_valley_in_HSE06": {"electron": {"density_of_states": 0.22, "harmonic_mean": 0.22}, "hole": {"density_of_states": 5.0, "harmonic_mean": 4.4}}}, "notes_on_the_results": {"notes_with_values_in_HSE06_unless_they_name_another_method": ["This Mg_In–Si_In(+1) lies 0.15 eV above the lowest that was found at that charge, which lies on site 1 of In's 2 kinds (6 O at a mean 2.18 Å in the crystal) and site 2 of In's 2 kinds (6 O at a mean 2.19 Å in the crystal). The level between the two charges' lowest states, which needs a change of site, is at 0.99 eV from the valence band's edge.", "The search for starts, in HSE06 or r²SCAN, met a state well under its own lowest Mg_In–Si_In(+1), at this charge or another, in which the host had rearranged further or another defect had formed. That state wasn't taken as a start.", "In HSE06 the carrier changes its orbital on the defect between the minima. The curves keep to one orbital, so barriers beyond that change are less sure."]}, "run_times": ["HSE06 relaxation and search for lower electronic states in our DFT code, 4 runs (160 atoms): 26 to 55 s each on one H100.", "HSE06 in our DFT code: both charges' relaxations, the points of both curves, and the searches for lower electronic states (160 atoms): 219 s on one H100.", "HSE06 relaxation of the perfect supercell, and band edges in the primitive cell, in our DFT code (160 atoms): 18 s on one H200.", "HSE06 electron–phonon couplings with the band edges in our DFT code (160 atoms): 254 s on one H100.", "DD-r²SCAN in our DFT code: both charges' relaxations, the points of both curves, and the searches for lower electronic states (160 atoms): 343 s on one H100.", "DD-r²SCAN relaxation of the perfect supercell, and band edges in the primitive cell, in our DFT code (160 atoms): 17 s on one H100.", "HISS in our DFT code: both charges' relaxations, the points of both curves, and the searches for lower electronic states (160 atoms): 265 s on one H100.", "HISS relaxation of the perfect supercell, and band edges in the primitive cell, in our DFT code (160 atoms): 38 s on one H200.", "r²SCAN in our DFT code: both charges' relaxations, the points of both curves, and the searches for lower electronic states (160 atoms): 896 s on 32 vCPUs (Intel Xeon 6975P-C).", "r²SCAN relaxation of the perfect supercell, and band edges in the primitive cell, in our DFT code (160 atoms): 28 s on 32 vCPUs (AMD EPYC)."]}